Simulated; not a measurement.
{"formula": "NaBa3RuO6", "space_group": "R-3c", "property": "magnetocrystalline anisotropy and orbital moments", "method": {"name": "r²SCAN with spin–orbit coupling, in the projected form, by second variation, without the spins' canting", "program": "dft", "known_error": "On insulators with first-row d³ or high-spin d⁵ ions in our tests, it missed the measured anisotropy by up to 0.35 meV per magnetic atom. On eight of those in the DFT code, second variation missed by up to 0.13 meV, which was half of that crystal's measured value, and gave the wrong sign for one with a tiny anisotropy. r²SCAN has no unique form for spins that can tilt. On 60 random magnets with small cells, in the DFT code but with older PAW data and coarser k-meshes, the spin–orbit part in its multicollinear form, which we trust less, differed from the projected form's by a median of 21%, and had the other sign for 6."}, "notes": ["With 4d and 5d ions we have set three insulators against measurements, whose sizes are uncertain by a factor of two or three. For SrRu₂O₆ and NaOsO₃ r²SCAN gave the measured easy axis, but a smaller size, by up to about five times, or fifteen with canting left out. For (NH₄)₂ReF₆, with rubidium standing in for its ammonium, it gave about twice the size that a powder's susceptibility suggests, and the other sign.", "The anisotropy is for 0 K, and includes the dipolar energy. We haven't tested the orbital moments against measurements.", "The remaining notes are on the crystal's structure and ground state.", "r²SCAN can choose the wrong magnetic order, or give one to a crystal that really has none."], "caution": "Some of these results are doubtful; see the notes after them.", "structure": {"cell": {"a": 10.145, "c": 11.867}, "sites": [["Na", "6a", 0, 0, 0.25], ["Ba", "18e", 0.3565, 0, 0.25], ["Ru", "6b", 0, 0, 0], ["O", "36f", 0.0173, 0.1664, 0.4017]], "relaxed_in": "r²SCAN", "starting_structure": "a measured one from the Crystallography Open Database"}, "values": {"anisotropy_constant_MJ_per_m3": -0.13, "anisotropy_energy_meV_per_magnetic_atom": -0.14, "easy_plane_at_right_angles_to": "c", "direction_is_clear_of_the_known_error": false, "orbital_moments_μB": {"spins along c": {"Ru": -0.008, "O": 0.004}, "spins along a": {"Ru": -0.009, "O": 0.004}}}, "ground_state": {"method": "r²SCAN", "program": "dft", "energy_above_hull_meV_per_atom": 0, "magnetic_order": "antiferromagnetic"}, "notes_on_the_results": {"notes": ["In the calculated order, spins are opposed in all of the Ru–Ru pairs at 5.93 Å and in all at 6.18 Å. The real crystal's pattern can be another.", "Spin–orbit coupling is added to the collinear state by second variation. In r²SCAN the spin moments within atomic spheres are Ru ±1.59, O ±0.12 μB. Without spin–orbit coupling, and on a rough k-mesh, the gap is about 1.7 eV.", "The spins come out lying in the plane at right angles to c. Along c they cost 0.141 meV per magnetic atom more, so K = −0.128 MJ/m³. In our tests on insulators semilocal functionals have missed by as much as this K, so which direction is easiest is in some doubt.", "In meV per magnetic atom, the energy along a less that along c is made of −0.141 from spin–orbit coupling in second variation and +0.000 from the dipolar fields between the atoms (without a sample's shape). Half the change in each element's spin–orbit energy is Na +0.000, Ba +0.026, Ru −0.153, O −0.010. That splits what two elements cause together equally between them, and would add up to the first part if second order were exact.", "Orbital moments are means over a site's atoms, projected on orthogonalised (Löwdin) atomic orbitals, in second variation, and positive where parallel to the atom's spin.", "The dipolar part is summed over the spin density of the run without spin–orbit coupling. It leaves out each atom's field on itself, taking an atom to be all the points that lie nearest to it. With touching spheres as the atoms, it would be −0.001 meV per magnetic atom, in place of +0.000.", "In its projected form, r²SCAN sees the spin density only along the direction that is being tested, so a tilt of the spins away from that direction has no exchange field. Symmetry lets the spins cant when they lie along some of these directions. The projected form leaves out the energy of that canting, which can exceed the whole anisotropy, and reverse its sign. Second variation in the multicollinear form, which includes canting but can also give an ion a false anisotropy, above all one of spin ½, would make the whole energy along a less that along c −0.141 meV per magnetic atom, in place of −0.141.", "The finest k-mesh has 256 points, with a smearing of 0.05 eV. The directions are compared by their free energies at that smearing. The PAW data and the cutoff, of 594 eV, are the defaults of the DFT code.", "The remaining notes are on the crystal's structure and ground state.", "Without a U, the gap in r²SCAN of a compound with moments on an open d shell can be several times too narrow.", "The ground state leaves out spin–orbit coupling, which is strong on Ru, and can change or remove the moments, and with them the order and any gap."]}, "run_times": {"this_property": ["r²SCAN single point (22 atoms, 32 k-points, spin-polarised): 15 s on 4 vCPUs (Intel Xeon).", "NumPy and SciPy, dipolar sum over the spin density: 18 s on 4 vCPUs (Intel Xeon).", "r²SCAN single point with force-theorem magnetic anisotropy, continued from the converged state, 3 runs (22 atoms, 32 k-points, spin-polarised): from 68 s to 4.0 min (256-point k-mesh for the non-self-consistent bands) on 4 vCPUs (Intel Xeon), summing to 7.5 min.", "Together these used 32 vCPU-minutes."]}}